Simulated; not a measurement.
{"formula": "Hf3Cu4Si2", "space_group": "P-62m", "property": "surface energy and work function", "of": {"face": "(0 0 0 1)", "terminations": ["Hf3Cu, with Cu3Si2 at 1.98 Å beneath it as cut", "Cu3Si2, with Hf3Cu at 1.98 Å beneath it as cut"]}, "method": {"name": "r²SCAN on a slab", "program": "dft", "known_error": "In our r²SCAN tests, work functions were 0.2 eV too low on average and up to 0.7 (37 faces of 16 crystals), and five elements' mean surface energies within 21% of measurement; compounds' are untested."}, "notes": ["The surface stress is rough: in our test on one face of a metal, it went from 0.8 to 1.9 N/m with the mesh and the thickness.", "The cut breaks 26.5 Hf–Cu (2.91 to 3.00 Å), 17.7 Hf–Si (2.74 Å) and 8.8 Cu–Cu (2.51 Å) bonds per nm², for the two new faces together.", "The slab's two sides differ, so its energy and stress are their means, and any pair of numbers is in the order of the terminations.", "The slab is bare and stoichiometric. A learned potential (PET-OMat) chose its cut and starting positions, from which r²SCAN relaxed it, with its middle held. A reconstruction may have been missed, and no other thickness was tried.", "The values leave out spin–orbit coupling."], "structure": {"cell": {"a": 6.264, "c": 3.958}, "sites": [["Hf", "3f", 0.4129, 0, 0], ["Cu", "1a", 0, 0, 0], ["Cu", "3g", 0.7533, 0, 0.5], ["Si", "2d", "1/3", "2/3", 0.5]], "relaxed_in": "r²SCAN", "starting_structure": "a calculated one from the Materials Project", "slab": {"atoms": 27, "thickness_A": 11.9, "surface_cell": {"a": 6.26, "b": 6.26, "gamma": 120.0}}}, "values": {"mean_surface_energy_J_per_m2": 2.45, "work_function_eV": [4.5, 4.91], "mean_tensile_surface_stress_averaged_over_directions_N_per_m": 1.6, "outer_atoms_move_out_from_slab_middle_A": [{"Hf": -0.04, "Cu": 0.1}, {"Cu": -0.18, "Si": 0.04}]}, "ground_state": {"method": "r²SCAN", "program": "dft", "energy_above_hull_meV_per_atom": 0, "magnetic_order": "none"}, "run_times": {"this_property": ["The learned potential PET-OMat, first guess at the structure, which DFT may not use (9 atoms): 10 s on 4 vCPUs (AMD EPYC).", "The learned potential PET-OMat, screening and relaxations of candidate slabs, 3 runs (at most 112 atoms): from 21 s (1 face) to 3.0 min (11 faces) on 16 vCPUs (AMD EPYC), summing to 4.3 min.", "r²SCAN relaxation in a fixed cell, 3 runs (cell with vacuum): from 26 s (27 atoms, 36 k-points, 5 steps) to 2.7 min (54 atoms, 30 k-points, 6 steps) on 16 vCPUs, summing to 5.5 min.", "r²SCAN relaxation in a fixed cell (27 atoms, 60 k-points, cell with vacuum, 4 steps): 8.7 min on 4 vCPUs (AMD EPYC 7R43).", "r²SCAN single point, 4 runs: from 23 s (27 atoms, 81 k-points, cell with vacuum) to 3.0 min (54 atoms, 70 k-points, cell with vacuum) on 16 vCPUs, summing to 6.8 min.", "r²SCAN single point, 3 runs (9 atoms): from 33 s (1,377 k-points) to 2.6 min (1,512 k-points) on 4 vCPUs, summing to 4.8 min.", "r²SCAN single point (27 atoms, 126 k-points, cell with vacuum): 5 s on one H100 GPU.", "Together these used 5.3 vCPU-hours and 5 s of an H100.", "These runs were for 4 cuts of its faces together."]}}